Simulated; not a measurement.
{"formula": "Ni8P", "space_group": "I4/mmm", "property": "orbital make-up of the electronic states", "method": {"name": "r²SCAN, with Löwdin's projections of the states", "program": "our DFT code", "known_error": "In our tests on 61 crystals, our DFT code and VASP agreed within 0.05 eV on a centre and 1 point on a share nine times in ten, but another choice of orbitals often changes a share by 10 to 60% of itself, and typically moves a centre by 0.1 eV, or by 0.3 for an early metal's d and 0.7 for a metal's p."}, "notes": ["Our DFT code projects the states on free atoms' orbitals, made orthogonal by Löwdin's method, and our own script averages over energy, so counts and shares are approximate.", "A shell's centre is the mean energy of the middle 80% of its filled states, over all its element's atoms, and its marks are the means around their 10% and 90% points. Its count includes its share of the bonds, so a formally empty shell has one too.", "Energies are from the Fermi level, and states are counted down to −12 eV, or −17 for P 3p. A shell may have gaps between its marks, so its centre is a mean and needn't be a level. Weight in a distant band can pull a mark far out, and the centre too.", "Densities of states are of both spins, and are converged to about 5%, except beside narrow peaks and in dips. Those at the Fermi level are averaged over about 0.1 eV, so beside a steep edge they take in its tail.", "The rest of the states lies in shells that aren't named, such as most elements' outer s, or in no orbital, as between the atoms. Most metals' empty p shells aren't projected on, so their neighbours' counts and shares take in part of that weight.", "The remaining notes are on the crystal's structure and ground state.", "r²SCAN can give a metal moments that are too large, or that the real one lacks, and can choose the wrong order."], "values": {"filled_shells": {"Ni 3d": {"electrons_per_atom": 8.8, "centre_eV": -2.25, "lower_mark_eV": -4.3, "upper_mark_eV": -0.7}, "P 3p": {"electrons_per_atom": 3.8, "centre_eV": -6.04, "lower_mark_eV": -8.0, "upper_mark_eV": -2.3}}, "states_at_the_fermi_level_per_eV_per_atom": 0.82, "mean_states_per_eV_per_atom_in_ranges_from_the_fermi_level": {"−1.5 to 0 eV": 1.84, "−0.3 to 0 eV": 0.94, "0 to 0.3 eV": 0.94, "0 to 1.5 eV": 0.59}, "shares_at_the_fermi_level_percent": {"Ni 3d": 88, "P 3p": 4, "the rest": 8}, "states_at_the_fermi_level_per_eV_per_atom_of_its_element": {"Ni 3d": 0.81, "P 3p": 0.26}}, "structure": {"cell": {"a": 7.321, "c": 3.498}, "sites": [["Ni", "8h", 0.3363, 0.3363, 0], ["Ni", "8i", 0.331, 0, 0], ["P", "2a", 0, 0, 0]], "relaxed_in": "r²SCAN", "starting_structure": "a calculated one from the Alexandria database"}, "ground_state": {"method": "r²SCAN", "program": "our DFT code", "energy_above_hull_meV_per_atom": 92, "magnetic_order": "ferromagnetic"}, "repeats": [{"of": "the analysis of the shells", "report": ["Our own script projected VASP's r²SCAN states of our DFT code's structure on free atoms' orbitals, made orthogonal by Löwdin's method, so counts and shares are approximate.", "Filled states per atom, of the shells that this analysis covers, with their centre, and in brackets their mean energies around the 10% and the 90% mark: Ni 3d, 8.8 electrons at −2.26 eV (−4.32 to −0.67); P 3p, 3.8 electrons at −6.06 eV (−8.05 to −2.35).", "Energies are from the Fermi level, and states are counted down to −12 eV, or −17 for P 3p. A shell may have gaps between its marks, and a little weight in a distant band can pull either one far out."]}, {"of": "the analysis of the Fermi level", "report": ["Our own script projected VASP's r²SCAN states of our DFT code's structure on free atoms' orbitals, made orthogonal by Löwdin's method, so counts and shares are approximate.", "States at the Fermi level, per eV and per atom of each element: Ni 3d 0.812 and P 3p 0.270. So the states there are 88% Ni 3d, 4% P 3p and 8% in other orbitals.", "All the states, of both spins, per eV and atom: 0.821 at the Fermi level. Below it they average 0.937 over 0.3 eV and 1.831 over 1.5 eV, and above it 0.923 and 0.589.", "Within 1.5 eV of the Fermi level, and averaged over about 0.1 eV, that density is highest (2.59) at −1.05 eV. It is lowest (0.32) at the upper end of that range."]}], "notes_on_the_results": {"notes": ["Within 1.5 eV of the Fermi level the density of states, per eV and atom and averaged over about 0.1 eV, is highest (2.57) at −1.05 eV. Within 1.5 eV of the Fermi level it is lowest (0.32) at the upper end of that range."]}, "run_times": {"this_property": ["Our DFT code, r²SCAN single point with density of states (9 atoms, 11×11×11 k-mesh, 21×21×21 k-mesh for the density of states, spin-polarised): 60 s on 16 vCPUs (AMD EPYC)."]}}